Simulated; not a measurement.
{"material": "amorphous Hf₀.₆Zr₀.₄O₂ on GaN", "family": "amorphous insulators on GaN and silicon carbide", "design": {"channel": "GaN", "host": "Hf", "guest": "Zr", "share": 0.4, "nitrogen": 0}, "what": "one periodic stack of amorphous Hf₀.₆Zr₀.₄O₂ and GaN(0001), with two interfaces", "formula": "Ga120Hf21Zr14H18N120O79", "method": "Quenched from the melt with the learned potential PET-MAD, and partly relaxed in r²SCAN with the channel's inner planes held. The barriers use this stack's line-up, HSE06 edges for the channel, and dielectric-dependent PBE0 edges for the vibrating glass. The channel is two mirrored halves, whose backs are capped with hydrogen and face each other across a gap.", "check_against_measurements": {"summary": "Barriers for holes were compared with 18 photoemission values from three groups, mostly of simple oxides on GaN. A change of insulator within one group's values was 0.63 eV off, against 1.03 eV for predicting no change, but among the metal oxides alone it was hardly better than predicting no change. Barriers for electrons failed the same check (1.6 eV off, no better than no change), and oxynitrides, the interface's own dipole and the other properties are unchecked.", "properties": {"barrier for holes": {"bar": "missed, with an error in a change of 0.63 eV, where 0.5 was allowed and predicting no change gives 1.03", "least_change_taken_as_resolved": "0.65 eV"}}, "failed": {"barrier for electrons": "an error in a change of 1.63 eV, against a bar of 0.50 and 1.60 for predicting no change"}}, "known_limit": "Against 12 measured cases on GaN and SiC, ten of this method's conduction edges were within about 0.8 eV, as often high as low. MgO's was about 3 eV too low, and that of an oxide of Al and Ti 1.5 eV too high. So a change in the barrier for electrons between insulators was no better than predicting none.", "caveats": ["By our own rule, a cell is partly crystallised if its cations' strongest Bragg peak is over half a perfect crystal's. Glassy ones have 0.15 to 0.4 of it, and some lie between.", "The hybrid's gaps of these glasses can miss those of real films by about 2 eV either way. Silica's is 9.9 eV against a measured 8.9 (Afanas'ev and Stesmans, 2000), and MgO's barriers on GaN are 2.3 eV for holes and 0.1 for electrons, against a measured 1.2 and 2.8 (Supardan and colleagues, 2019)."], "against_photoemission": "This very pair wasn't compared. In the check's HfO₂ on GaN, the barrier for holes is 0.31 eV above the median of 2 series of measurements (whose values span 1.3 eV). This design may miss by another amount.", "quench_ps": 13.8, "partly_crystallised": false, "strongest_bragg_peak_of_the_cations": 0.292, "barriers_ev": {"electrons": 1.33, "holes": 1.313}, "r2scan_gap_at_one_k_point_ev": 2.385, "largest_force_left_ev_angstrom": 0.025, "structure_from_learned_potential": {"lattice_angstrom": [[9.567, 5.524, 0.0], [-9.567, 5.524, 0.0], [0.0, 0.0, 44.74]], "sites_fractional": [["Ga", 0.0076, 0.504, 0.6295], ["Ga", 0.1684, 0.8356, 0.6249], ["Ga", 0.0041, 0.0047, 0.6274], ["Ga", 0.1722, 0.3398, 0.6296], ["Ga", 0.3395, 0.6769, 0.6277], ["Ga", 0.334, 0.1648, 0.6263], ["Ga", 0.5017, 0.5011, 0.6245], ["Ga", 0.6717, 0.8374, 0.6257], ["Ga", 0.5071, 0.0063, 0.6278], ["Ga", 0.6722, 0.3359, 0.6263], ["Ga", 0.8322, 0.6688, 0.6274], ["Ga", 0.8369, 0.1666, 0.6263], ["N", 0.1701, 0.6687, 0.6125], ["N", 0.3375, 0.0002, 0.6122], ["N", 0.1706, 0.1732, 0.6134], ["N", 0.3368, 0.5072, 0.6132], ["N", 0.5057, 0.8394, 0.613], ["N", 0.5031, 0.3336, 0.6121], ["N", 0.6691, 0.6692, 0.612], ["N", 0.837, 0.002, 0.6116], ["N", 0.6712, 0.1694, 0.6123], ["N", 0.8399, 0.5047, 0.614], ["N", 0.0001, 0.8351, 0.613], ["N", 0.0035, 0.3365, 0.6142], ["Ga", 0.1669, 0.6662, 0.5691], ["Ga", 0.3344, 0.0002, 0.5688], ["Ga", 0.1671, 0.1681, 0.5696], ["Ga", 0.3332, 0.5009, 0.5694], ["Ga", 0.5003, 0.834, 0.5692], ["Ga", 0.5005, 0.333, 0.5688], ["Ga", 0.6675, 0.6673, 0.5686], ["Ga", 0.8339, 0.0005, 0.5687], ["Ga", 0.6671, 0.1666, 0.5689], ["Ga", 0.8349, 0.5009, 0.5697], ["Ga", 0.9996, 0.8338, 0.5692], ["Ga", 0.0009, 0.3343, 0.57], ["N", 0.0, 0.5, 0.5548], ["N", 0.1667, 0.8333, 0.5548], ["N", 0.0, 0.0, 0.5548], ["N", 0.1667, 0.3333, 0.5548], ["N", 0.3333, 0.6667, 0.5548], ["N", 0.3333, 0.1667, 0.5548], ["N", 0.5, 0.5, 0.5548], ["N", 0.6667, 0.8333, 0.5548], ["N", 0.5, 0.0, 0.5548], ["N", 0.6667, 0.3333, 0.5548], ["N", 0.8333, 0.6667, 0.5548], ["N", 0.8333, 0.1667, 0.5548], ["Ga", 0.0, 0.5, 0.511], ["Ga", 0.1667, 0.8333, 0.511], ["Ga", 0.0, 0.0, 0.511], ["Ga", 0.1667, 0.3333, 0.511], ["Ga", 0.3333, 0.6667, 0.511], ["Ga", 0.3333, 0.1667, 0.511], ["Ga", 0.5, 0.5, 0.511], ["Ga", 0.6667, 0.8333, 0.511], ["Ga", 0.5, 0.0, 0.511], ["Ga", 0.6667, 0.3333, 0.511], ["Ga", 0.8333, 0.6667, 0.511], ["Ga", 0.8333, 0.1667, 0.511], ["N", 0.1667, 0.6667, 0.4967], ["N", 0.3333, 1.0, 0.4967], ["N", 0.1667, 0.1667, 0.4967], ["N", 0.3333, 0.5, 0.4967], ["N", 0.5, 0.8333, 0.4967], ["N", 0.5, 0.3333, 0.4967], ["N", 0.6667, 0.6667, 0.4967], ["N", 0.8333, 1.0, 0.4967], ["N", 0.6667, 0.1667, 0.4967], ["N", 0.8333, 0.5, 0.4967], ["N", 0.0, 0.8333, 0.4967], ["N", 1.0, 0.3333, 0.4967], ["Ga", 0.1667, 0.6667, 0.453], ["Ga", 0.3333, 1.0, 0.453], ["Ga", 0.1667, 0.1667, 0.453], ["Ga", 0.3333, 0.5, 0.453], ["Ga", 0.5, 0.8333, 0.453], ["Ga", 0.5, 0.3333, 0.453], ["Ga", 0.6667, 0.6667, 0.453], ["Ga", 0.8333, 1.0, 0.453], ["Ga", 0.6667, 0.1667, 0.453], ["Ga", 0.8333, 0.5, 0.453], ["Ga", 0.0, 0.8333, 0.453], ["Ga", 1.0, 0.3333, 0.453], ["N", 0.0, 0.5, 0.4387], ["N", 0.1667, 0.8333, 0.4387], ["N", 0.0, 0.0, 0.4387], ["N", 0.1667, 0.3333, 0.4387], ["N", 0.3333, 0.6667, 0.4387], ["N", 0.3333, 0.1667, 0.4387], ["N", 0.5, 0.5, 0.4387], ["N", 0.6667, 0.8333, 0.4387], ["N", 0.5, 0.0, 0.4387], ["N", 0.6667, 0.3333, 0.4387], ["N", 0.8333, 0.6667, 0.4387], ["N", 0.8333, 0.1667, 0.4387], ["Ga", 0.0, 0.5, 0.3949], ["Ga", 0.1667, 0.8333, 0.3949], ["Ga", 0.0, 0.0, 0.3949], ["Ga", 0.1667, 0.3333, 0.3949], ["Ga", 0.3333, 0.6667, 0.3949], ["Ga", 0.3333, 0.1667, 0.3949], ["Ga", 0.5, 0.5, 0.3949], ["Ga", 0.6667, 0.8333, 0.3949], ["Ga", 0.5, 0.0, 0.3949], ["Ga", 0.6667, 0.3333, 0.3949], ["Ga", 0.8333, 0.6667, 0.3949], ["Ga", 0.8333, 0.1667, 0.3949], ["N", 0.1667, 0.6667, 0.3806], ["N", 0.3333, 1.0, 0.3806], ["N", 0.1667, 0.1667, 0.3806], ["N", 0.3333, 0.5, 0.3806], ["N", 0.5, 0.8333, 0.3806], ["N", 0.5, 0.3333, 0.3806], ["N", 0.6667, 0.6667, 0.3806], ["N", 0.8333, 1.0, 0.3806], ["N", 0.6667, 0.1667, 0.3806], ["N", 0.8333, 0.5, 0.3806], ["N", 0.0, 0.8333, 0.3806], ["N", 1.0, 0.3333, 0.3806], ["H", 0.3333, 1.0, 0.3578], ["H", 0.1667, 0.1667, 0.3578], ["H", 0.3333, 0.5, 0.3578], ["H", 0.5, 0.8333, 0.3578], ["H", 0.6667, 0.6667, 0.3578], ["H", 0.6667, 0.1667, 0.3578], ["H", 0.8333, 0.5, 0.3578], ["H", 0.0, 0.8333, 0.3578], ["H", 1.0, 0.3333, 0.3578], ["Ga", 0.0054, 0.507, 0.9998], ["Ga", 0.1682, 0.8335, 0.0017], ["Ga", 0.9998, 0.9996, 0.9986], ["Ga", 0.1629, 0.3357, 0.0027], ["Ga", 0.3377, 0.6676, 0.9991], ["Ga", 0.3305, 0.1676, 0.0005], ["Ga", 0.4964, 0.4948, 0.9978], ["Ga", 0.6687, 0.8379, 0.9999], ["Ga", 0.5022, 0.9995, 0.0008], ["Ga", 0.6648, 0.3318, 0.0023], ["Ga", 0.8315, 0.6654, 0.9997], ["Ga", 0.8342, 0.1715, 0.0004], ["N", 0.1718, 0.6694, 0.0148], ["N", 0.3352, 0.0026, 0.0141], ["N", 0.1623, 0.1658, 0.0147], ["N", 0.335, 0.5011, 0.0142], ["N", 0.5016, 0.8321, 0.0148], ["N", 0.4964, 0.332, 0.015], ["N", 0.663, 0.6653, 0.0128], ["N", 0.8368, 0.0044, 0.0139], ["N", 0.6673, 0.1668, 0.0153], ["N", 0.8358, 0.5024, 0.0141], ["N", 0.9988, 0.8325, 0.0139], ["N", 0.9971, 0.3376, 0.0151], ["Ga", 0.1677, 0.6667, 0.0581], ["Ga", 0.3341, 0.0009, 0.058], ["Ga", 0.1658, 0.1661, 0.0581], ["Ga", 0.3348, 0.5011, 0.0578], ["Ga", 0.5001, 0.8328, 0.058], ["Ga", 0.4992, 0.3335, 0.0582], ["Ga", 0.6655, 0.6661, 0.0572], ["Ga", 0.8343, 0.0007, 0.0577], ["Ga", 0.667, 0.1664, 0.0585], ["Ga", 0.8344, 0.5009, 0.0579], ["Ga", 0.9996, 0.8334, 0.0578], ["Ga", 0.9991, 0.334, 0.0584], ["N", 0.0, 0.5, 0.0724], ["N", 0.1667, 0.8333, 0.0724], ["N", 0.0, 0.0, 0.0724], ["N", 0.1667, 0.3333, 0.0724], ["N", 0.3333, 0.6667, 0.0724], ["N", 0.3333, 0.1667, 0.0724], ["N", 0.5, 0.5, 0.0724], ["N", 0.6667, 0.8333, 0.0724], ["N", 0.5, 0.0, 0.0724], ["N", 0.6667, 0.3333, 0.0724], ["N", 0.8333, 0.6667, 0.0724], ["N", 0.8333, 0.1667, 0.0724], ["Ga", 0.0, 0.5, 0.1161], ["Ga", 0.1667, 0.8333, 0.1161], ["Ga", 0.0, 0.0, 0.1161], ["Ga", 0.1667, 0.3333, 0.1161], ["Ga", 0.3333, 0.6667, 0.1161], ["Ga", 0.3333, 0.1667, 0.1161], ["Ga", 0.5, 0.5, 0.1161], ["Ga", 0.6667, 0.8333, 0.1161], ["Ga", 0.5, 0.0, 0.1161], ["Ga", 0.6667, 0.3333, 0.1161], ["Ga", 0.8333, 0.6667, 0.1161], ["Ga", 0.8333, 0.1667, 0.1161], ["N", 0.1667, 0.6667, 0.1304], ["N", 0.3333, 1.0, 0.1304], ["N", 0.1667, 0.1667, 0.1304], ["N", 0.3333, 0.5, 0.1304], ["N", 0.5, 0.8333, 0.1304], ["N", 0.5, 0.3333, 0.1304], ["N", 0.6667, 0.6667, 0.1304], ["N", 0.8333, 1.0, 0.1304], ["N", 0.6667, 0.1667, 0.1304], ["N", 0.8333, 0.5, 0.1304], ["N", 0.0, 0.8333, 0.1304], ["N", 1.0, 0.3333, 0.1304], ["Ga", 0.1667, 0.6667, 0.1742], ["Ga", 0.3333, 1.0, 0.1742], ["Ga", 0.1667, 0.1667, 0.1742], ["Ga", 0.3333, 0.5, 0.1742], ["Ga", 0.5, 0.8333, 0.1742], ["Ga", 0.5, 0.3333, 0.1742], ["Ga", 0.6667, 0.6667, 0.1742], ["Ga", 0.8333, 1.0, 0.1742], ["Ga", 0.6667, 0.1667, 0.1742], ["Ga", 0.8333, 0.5, 0.1742], ["Ga", 0.0, 0.8333, 0.1742], ["Ga", 1.0, 0.3333, 0.1742], ["N", 0.0, 0.5, 0.1885], ["N", 0.1667, 0.8333, 0.1885], ["N", 0.0, 0.0, 0.1885], ["N", 0.1667, 0.3333, 0.1885], ["N", 0.3333, 0.6667, 0.1885], ["N", 0.3333, 0.1667, 0.1885], ["N", 0.5, 0.5, 0.1885], ["N", 0.6667, 0.8333, 0.1885], ["N", 0.5, 0.0, 0.1885], ["N", 0.6667, 0.3333, 0.1885], ["N", 0.8333, 0.6667, 0.1885], ["N", 0.8333, 0.1667, 0.1885], ["Ga", 0.0, 0.5, 0.2322], ["Ga", 0.1667, 0.8333, 0.2322], ["Ga", 0.0, 0.0, 0.2322], ["Ga", 0.1667, 0.3333, 0.2322], ["Ga", 0.3333, 0.6667, 0.2322], ["Ga", 0.3333, 0.1667, 0.2322], ["Ga", 0.5, 0.5, 0.2322], ["Ga", 0.6667, 0.8333, 0.2322], ["Ga", 0.5, 0.0, 0.2322], ["Ga", 0.6667, 0.3333, 0.2322], ["Ga", 0.8333, 0.6667, 0.2322], ["Ga", 0.8333, 0.1667, 0.2322], ["N", 0.1667, 0.6667, 0.2465], ["N", 0.3333, 1.0, 0.2465], ["N", 0.1667, 0.1667, 0.2465], ["N", 0.3333, 0.5, 0.2465], ["N", 0.5, 0.8333, 0.2465], ["N", 0.5, 0.3333, 0.2465], ["N", 0.6667, 0.6667, 0.2465], ["N", 0.8333, 1.0, 0.2465], ["N", 0.6667, 0.1667, 0.2465], ["N", 0.8333, 0.5, 0.2465], ["N", 0.0, 0.8333, 0.2465], ["N", 1.0, 0.3333, 0.2465], ["H", 0.3333, 1.0, 0.2693], ["H", 0.1667, 0.1667, 0.2693], ["H", 0.3333, 0.5, 0.2693], ["H", 0.5, 0.8333, 0.2693], ["H", 0.6667, 0.6667, 0.2693], ["H", 0.6667, 0.1667, 0.2693], ["H", 0.8333, 0.5, 0.2693], ["H", 0.0, 0.8333, 0.2693], ["H", 1.0, 0.3333, 0.2693], ["O", 0.1849, 0.7011, 0.7154], ["O", 0.0347, 0.7661, 0.7765], ["O", 0.513, 0.0142, 0.6699], ["O", 0.1909, 0.3878, 0.6694], ["O", 0.4515, 0.5843, 0.7921], ["Hf", 0.2248, 0.5427, 0.6946], ["O", 0.6743, 0.6395, 0.9095], ["O", 0.0244, 0.8492, 0.7151], ["O", 0.9147, 0.5785, 0.7309], ["O", 0.5593, 0.0825, 0.9076], ["O", 0.8674, 0.3037, 0.7208], ["O", 0.4153, 0.0884, 0.7958], ["O", 0.6628, 0.6106, 0.7649], ["O", 0.0901, 0.3253, 0.7931], ["O", 0.3471, 0.1569, 0.6668], ["O", 0.1581, 0.961, 0.8374], ["Zr", 0.6822, 0.6836, 0.8075], ["Zr", 0.3326, 0.8931, 0.6925], ["Zr", 0.6854, 0.4684, 0.9312], ["O", 0.8161, 0.1548, 0.7779], ["O", 0.872, 0.1281, 0.8369], ["O", 0.2513, 0.7404, 0.7847], ["O", 0.1795, 0.837, 0.96], ["Zr", 0.0935, 0.6208, 0.7568], ["O", 0.828, 0.8601, 0.7806], ["Zr", 0.9958, 0.9134, 0.7523], ["O", 0.1057, 0.3043, 0.9092], ["O", 0.363, 0.3246, 0.7807], ["Hf", 0.0205, 0.2071, 0.8708], ["O", 0.2875, 0.1583, 0.9596], ["Hf", 0.1682, 0.9808, 0.9326], ["O", 0.9653, 0.0898, 0.7344], ["O", 0.0388, 0.5375, 0.6707], ["O", 0.1507, 0.3457, 0.962], ["O", 0.3305, 0.8314, 0.8368], ["O", 0.5707, 0.3443, 0.8957], ["O", 0.8349, 0.1897, 0.8982], ["Hf", 0.6976, 0.1851, 0.6965], ["O", 0.7075, 0.8744, 0.9589], ["O", 0.2595, 0.8914, 0.9056], ["O", 0.3646, 0.7332, 0.892], ["Zr", 0.7586, 0.4933, 0.7619], ["O", 0.6264, 0.4949, 0.7195], ["Hf", 0.5099, 0.6599, 0.8933], ["Zr", 0.7077, 0.943, 0.7608], ["O", 0.2428, 0.1561, 0.9049], ["O", 0.3438, 0.7137, 0.6693], ["O", 0.4643, 0.3868, 0.8352], ["O", 0.7181, 0.5099, 0.8078], ["Zr", 0.2215, 0.9089, 0.8006], ["O", 0.5316, 0.9894, 0.9614], ["O", 0.9292, 0.45, 0.7802], ["Hf", 0.2223, 0.7087, 0.9328], ["Zr", 0.4615, 0.4837, 0.7484], ["Hf", 0.6422, 0.6617, 0.6937], ["O", 0.1636, 0.837, 0.6667], ["O", 0.3451, 0.6766, 0.9577], ["Zr", 0.999, 0.8338, 0.8621], ["O", 0.9916, 0.8356, 0.9083], ["O", 0.6914, 0.0237, 0.72], ["O", 0.333, 0.9742, 0.7312], ["Hf", 0.2845, 0.3249, 0.9364], ["O", 0.2832, 0.5681, 0.8309], ["O", 0.0379, 0.5318, 0.9585], ["O", 0.5209, 0.4969, 0.6655], ["O", 0.4589, 0.1493, 0.8574], ["O", 0.8206, 0.6632, 0.6703], ["O", 0.671, 0.3225, 0.6677], ["O", 0.9372, 0.001, 0.8765], ["O", 0.9975, 0.9665, 0.9567], ["Hf", 0.8422, 0.9955, 0.6929], ["O", 0.8178, 0.4065, 0.911], ["Hf", 0.2816, 0.3927, 0.8127], ["O", 0.5073, 0.834, 0.7648], ["O", 0.8252, 0.786, 0.8404], ["Hf", 0.1641, 0.6039, 0.8609], ["Hf", 0.3845, 0.2801, 0.8736], ["O", 0.643, 0.8645, 0.8112], ["Zr", 0.5588, 0.2902, 0.8151], ["O", 0.566, 0.697, 0.8526], ["Hf", 0.3933, 0.1548, 0.7521], ["Hf", 0.4169, 0.9523, 0.8736], ["Zr", 0.7383, 0.9299, 0.8544], ["Hf", 0.4252, 0.7513, 0.8053], ["O", 0.989, 0.0125, 0.6673], ["O", 0.0399, 0.6792, 0.8535], ["O", 0.6069, 0.0037, 0.8589], ["Zr", 0.9768, 0.3626, 0.93], ["O", 0.6839, 0.8296, 0.6674], ["O", 0.5975, 0.3047, 0.7698], ["O", 0.1485, 0.4686, 0.7385], ["O", 0.6777, 0.8731, 0.903], ["O", 0.8377, 0.1889, 0.9581], ["O", 0.6552, 0.3401, 0.9623], ["Hf", 0.9922, 0.6817, 0.6916], ["Hf", 0.6891, 0.2455, 0.8821], ["O", 0.1088, 0.5503, 0.9041], ["O", 0.1851, 0.0375, 0.7704], ["Hf", 0.8176, 0.8154, 0.9316], ["O", 0.2049, 0.2655, 0.8497], ["O", 0.0244, 0.3947, 0.8511], ["Zr", 0.4937, 0.3162, 0.6882], ["O", 0.8072, 0.6588, 0.9578], ["O", 0.7578, 0.8255, 0.723], ["O", 0.5479, 0.2065, 0.7178], ["O", 0.3879, 0.4464, 0.8979], ["O", 0.4366, 0.5912, 0.7146], ["Hf", 0.9817, 0.271, 0.749], ["O", 0.4719, 0.4567, 0.9564], ["Hf", 0.9019, 0.2989, 0.8136], ["O", 0.8158, 0.1387, 0.6674], ["O", 0.7271, 0.2896, 0.8358], ["O", 0.3666, 0.2927, 0.7253], ["Hf", 0.6786, 0.0279, 0.934]]}, "structure_after_r2scan": {"lattice_angstrom": [[9.567, 5.524, 0.0], [-9.567, 5.524, 0.0], [0.0, 0.0, 44.74]], "sites_fractional": [["Ga", 0.0055, 0.501, 0.6292], ["Ga", 0.1672, 0.8333, 0.6254], ["Ga", 0.0022, 0.0023, 0.6274], ["Ga", 0.1695, 0.3365, 0.6292], ["Ga", 0.3371, 0.6729, 0.6279], ["Ga", 0.3322, 0.1635, 0.6258], ["Ga", 0.5003, 0.4983, 0.6245], ["Ga", 0.6694, 0.8341, 0.626], ["Ga", 0.5037, 0.0028, 0.6277], ["Ga", 0.6702, 0.3328, 0.6265], ["Ga", 0.8306, 0.666, 0.6275], ["Ga", 0.8341, 0.1634, 0.6266], ["N", 0.1688, 0.6666, 0.6126], ["N", 0.3352, 0.998, 0.6123], ["N", 0.168, 0.1704, 0.6132], ["N", 0.3351, 0.5043, 0.6132], ["N", 0.5035, 0.8363, 0.6131], ["N", 0.5023, 0.3317, 0.6119], ["N", 0.6678, 0.6667, 0.6121], ["N", 0.8346, 0.9992, 0.6118], ["N", 0.6688, 0.1663, 0.6124], ["N", 0.8378, 0.5019, 0.614], ["N", 0.999, 0.8327, 0.6132], ["N", 0.0008, 0.3332, 0.6141], ["Ga", 0.1669, 0.6661, 0.5693], ["Ga", 0.334, 0.9997, 0.5689], ["Ga", 0.1666, 0.1677, 0.5695], ["Ga", 0.3329, 0.5006, 0.5695], ["Ga", 0.5002, 0.8337, 0.5694], ["Ga", 0.5005, 0.3328, 0.5688], ["Ga", 0.6674, 0.667, 0.5687], ["Ga", 0.8336, 0.0001, 0.5688], ["Ga", 0.6668, 0.1663, 0.5691], ["Ga", 0.8345, 0.5005, 0.5698], ["Ga", 0.9995, 0.8334, 0.5694], ["Ga", 0.0003, 0.3336, 0.5699], ["N", 0.0, 0.5, 0.5548], ["N", 0.1667, 0.8333, 0.5548], ["N", 0.0, 0.0, 0.5548], ["N", 0.1667, 0.3333, 0.5548], ["N", 0.3333, 0.6667, 0.5548], ["N", 0.3333, 0.1667, 0.5548], ["N", 0.5, 0.5, 0.5548], ["N", 0.6667, 0.8333, 0.5548], ["N", 0.5, 0.0, 0.5548], ["N", 0.6667, 0.3333, 0.5548], ["N", 0.8333, 0.6667, 0.5548], ["N", 0.8333, 0.1667, 0.5548], ["Ga", 0.0, 0.5, 0.511], ["Ga", 0.1667, 0.8333, 0.511], ["Ga", 0.0, 0.0, 0.511], ["Ga", 0.1667, 0.3333, 0.511], ["Ga", 0.3333, 0.6667, 0.511], ["Ga", 0.3333, 0.1667, 0.511], ["Ga", 0.5, 0.5, 0.511], ["Ga", 0.6667, 0.8333, 0.511], ["Ga", 0.5, 0.0, 0.511], ["Ga", 0.6667, 0.3333, 0.511], ["Ga", 0.8333, 0.6667, 0.511], ["Ga", 0.8333, 0.1667, 0.511], ["N", 0.1667, 0.6667, 0.4967], ["N", 0.3333, 1.0, 0.4967], ["N", 0.1667, 0.1667, 0.4967], ["N", 0.3333, 0.5, 0.4967], ["N", 0.5, 0.8333, 0.4967], ["N", 0.5, 0.3333, 0.4967], ["N", 0.6667, 0.6667, 0.4967], ["N", 0.8333, 1.0, 0.4967], ["N", 0.6667, 0.1667, 0.4967], ["N", 0.8333, 0.5, 0.4967], ["N", 0.0, 0.8333, 0.4967], ["N", 1.0, 0.3333, 0.4967], ["Ga", 0.1667, 0.6667, 0.453], ["Ga", 0.3333, 1.0, 0.453], ["Ga", 0.1667, 0.1667, 0.453], ["Ga", 0.3333, 0.5, 0.453], ["Ga", 0.5, 0.8333, 0.453], ["Ga", 0.5, 0.3333, 0.453], ["Ga", 0.6667, 0.6667, 0.453], ["Ga", 0.8333, 1.0, 0.453], ["Ga", 0.6667, 0.1667, 0.453], ["Ga", 0.8333, 0.5, 0.453], ["Ga", 0.0, 0.8333, 0.453], ["Ga", 1.0, 0.3333, 0.453], ["N", 0.0, 0.5, 0.4387], ["N", 0.1667, 0.8333, 0.4387], ["N", 0.0, 0.0, 0.4387], ["N", 0.1667, 0.3333, 0.4387], ["N", 0.3333, 0.6667, 0.4387], ["N", 0.3333, 0.1667, 0.4387], ["N", 0.5, 0.5, 0.4387], ["N", 0.6667, 0.8333, 0.4387], ["N", 0.5, 0.0, 0.4387], ["N", 0.6667, 0.3333, 0.4387], ["N", 0.8333, 0.6667, 0.4387], ["N", 0.8333, 0.1667, 0.4387], ["Ga", 0.0, 0.5, 0.3949], ["Ga", 0.1667, 0.8333, 0.3949], ["Ga", 0.0, 0.0, 0.3949], ["Ga", 0.1667, 0.3333, 0.3949], ["Ga", 0.3333, 0.6667, 0.3949], ["Ga", 0.3333, 0.1667, 0.3949], ["Ga", 0.5, 0.5, 0.3949], ["Ga", 0.6667, 0.8333, 0.3949], ["Ga", 0.5, 0.0, 0.3949], ["Ga", 0.6667, 0.3333, 0.3949], ["Ga", 0.8333, 0.6667, 0.3949], ["Ga", 0.8333, 0.1667, 0.3949], ["N", 0.1667, 0.6667, 0.3806], ["N", 0.3333, 1.0, 0.3806], ["N", 0.1667, 0.1667, 0.3806], ["N", 0.3333, 0.5, 0.3806], ["N", 0.5, 0.8333, 0.3806], ["N", 0.5, 0.3333, 0.3806], ["N", 0.6667, 0.6667, 0.3806], ["N", 0.8333, 1.0, 0.3806], ["N", 0.6667, 0.1667, 0.3806], ["N", 0.8333, 0.5, 0.3806], ["N", 0.0, 0.8333, 0.3806], ["N", 1.0, 0.3333, 0.3806], ["H", 0.3333, 1.0, 0.3578], ["H", 0.1667, 0.1667, 0.3578], ["H", 0.3333, 0.5, 0.3578], ["H", 0.5, 0.8333, 0.3578], ["H", 0.6667, 0.6667, 0.3578], ["H", 0.6667, 0.1667, 0.3578], ["H", 0.8333, 0.5, 0.3578], ["H", 0.0, 0.8333, 0.3578], ["H", 1.0, 0.3333, 0.3578], ["Ga", 0.0034, 0.5053, 0.9996], ["Ga", 0.1662, 0.8318, 0.0018], ["Ga", 0.998, 0.9979, 0.9985], ["Ga", 0.1611, 0.3343, 0.0025], ["Ga", 0.3362, 0.6669, 0.999], ["Ga", 0.3287, 0.1658, 0.0003], ["Ga", 0.4937, 0.493, 0.9976], ["Ga", 0.6672, 0.8363, 1.0], ["Ga", 0.5005, 0.9984, 0.0009], ["Ga", 0.6628, 0.3307, 0.0021], ["Ga", 0.8294, 0.6636, 0.9994], ["Ga", 0.8322, 0.1697, 0.0004], ["N", 0.1702, 0.6678, 0.0147], ["N", 0.3333, 0.0011, 0.0141], ["N", 0.1609, 0.1646, 0.0145], ["N", 0.3331, 0.5, 0.0141], ["N", 0.5003, 0.8309, 0.0148], ["N", 0.4947, 0.3309, 0.0148], ["N", 0.6614, 0.6637, 0.0127], ["N", 0.8354, 0.0031, 0.0139], ["N", 0.6658, 0.166, 0.0153], ["N", 0.8341, 0.501, 0.014], ["N", 0.9968, 0.8309, 0.0138], ["N", 0.9956, 0.3362, 0.015], ["Ga", 0.1675, 0.6664, 0.0581], ["Ga", 0.3339, 0.0007, 0.058], ["Ga", 0.1655, 0.1658, 0.058], ["Ga", 0.3344, 0.5009, 0.0577], ["Ga", 0.4999, 0.8325, 0.058], ["Ga", 0.4988, 0.3334, 0.0581], ["Ga", 0.6653, 0.6658, 0.0571], ["Ga", 0.8342, 0.0007, 0.0577], ["Ga", 0.6668, 0.1665, 0.0584], ["Ga", 0.8342, 0.5007, 0.0578], ["Ga", 0.9991, 0.8331, 0.0577], ["Ga", 0.9989, 0.3338, 0.0583], ["N", 0.0, 0.5, 0.0724], ["N", 0.1667, 0.8333, 0.0724], ["N", 0.0, 0.0, 0.0724], ["N", 0.1667, 0.3333, 0.0724], ["N", 0.3333, 0.6667, 0.0724], ["N", 0.3333, 0.1667, 0.0724], ["N", 0.5, 0.5, 0.0724], ["N", 0.6667, 0.8333, 0.0724], ["N", 0.5, 0.0, 0.0724], ["N", 0.6667, 0.3333, 0.0724], ["N", 0.8333, 0.6667, 0.0724], ["N", 0.8333, 0.1667, 0.0724], ["Ga", 0.0, 0.5, 0.1161], ["Ga", 0.1667, 0.8333, 0.1161], ["Ga", 0.0, 0.0, 0.1161], ["Ga", 0.1667, 0.3333, 0.1161], ["Ga", 0.3333, 0.6667, 0.1161], ["Ga", 0.3333, 0.1667, 0.1161], ["Ga", 0.5, 0.5, 0.1161], ["Ga", 0.6667, 0.8333, 0.1161], ["Ga", 0.5, 0.0, 0.1161], ["Ga", 0.6667, 0.3333, 0.1161], ["Ga", 0.8333, 0.6667, 0.1161], ["Ga", 0.8333, 0.1667, 0.1161], ["N", 0.1667, 0.6667, 0.1304], ["N", 0.3333, 1.0, 0.1304], ["N", 0.1667, 0.1667, 0.1304], ["N", 0.3333, 0.5, 0.1304], ["N", 0.5, 0.8333, 0.1304], ["N", 0.5, 0.3333, 0.1304], ["N", 0.6667, 0.6667, 0.1304], ["N", 0.8333, 1.0, 0.1304], ["N", 0.6667, 0.1667, 0.1304], ["N", 0.8333, 0.5, 0.1304], ["N", 0.0, 0.8333, 0.1304], ["N", 1.0, 0.3333, 0.1304], ["Ga", 0.1667, 0.6667, 0.1742], ["Ga", 0.3333, 1.0, 0.1742], ["Ga", 0.1667, 0.1667, 0.1742], ["Ga", 0.3333, 0.5, 0.1742], ["Ga", 0.5, 0.8333, 0.1742], ["Ga", 0.5, 0.3333, 0.1742], ["Ga", 0.6667, 0.6667, 0.1742], ["Ga", 0.8333, 1.0, 0.1742], ["Ga", 0.6667, 0.1667, 0.1742], ["Ga", 0.8333, 0.5, 0.1742], ["Ga", 0.0, 0.8333, 0.1742], ["Ga", 1.0, 0.3333, 0.1742], ["N", 0.0, 0.5, 0.1885], ["N", 0.1667, 0.8333, 0.1885], ["N", 0.0, 0.0, 0.1885], ["N", 0.1667, 0.3333, 0.1885], ["N", 0.3333, 0.6667, 0.1885], ["N", 0.3333, 0.1667, 0.1885], ["N", 0.5, 0.5, 0.1885], ["N", 0.6667, 0.8333, 0.1885], ["N", 0.5, 0.0, 0.1885], ["N", 0.6667, 0.3333, 0.1885], ["N", 0.8333, 0.6667, 0.1885], ["N", 0.8333, 0.1667, 0.1885], ["Ga", 0.0, 0.5, 0.2322], ["Ga", 0.1667, 0.8333, 0.2322], ["Ga", 0.0, 0.0, 0.2322], ["Ga", 0.1667, 0.3333, 0.2322], ["Ga", 0.3333, 0.6667, 0.2322], ["Ga", 0.3333, 0.1667, 0.2322], ["Ga", 0.5, 0.5, 0.2322], ["Ga", 0.6667, 0.8333, 0.2322], ["Ga", 0.5, 0.0, 0.2322], ["Ga", 0.6667, 0.3333, 0.2322], ["Ga", 0.8333, 0.6667, 0.2322], ["Ga", 0.8333, 0.1667, 0.2322], ["N", 0.1667, 0.6667, 0.2465], ["N", 0.3333, 1.0, 0.2465], ["N", 0.1667, 0.1667, 0.2465], ["N", 0.3333, 0.5, 0.2465], ["N", 0.5, 0.8333, 0.2465], ["N", 0.5, 0.3333, 0.2465], ["N", 0.6667, 0.6667, 0.2465], ["N", 0.8333, 1.0, 0.2465], ["N", 0.6667, 0.1667, 0.2465], ["N", 0.8333, 0.5, 0.2465], ["N", 0.0, 0.8333, 0.2465], ["N", 1.0, 0.3333, 0.2465], ["H", 0.3333, 1.0, 0.2693], ["H", 0.1667, 0.1667, 0.2693], ["H", 0.3333, 0.5, 0.2693], ["H", 0.5, 0.8333, 0.2693], ["H", 0.6667, 0.6667, 0.2693], ["H", 0.6667, 0.1667, 0.2693], ["H", 0.8333, 0.5, 0.2693], ["H", 0.0, 0.8333, 0.2693], ["H", 1.0, 0.3333, 0.2693], ["O", 0.1774, 0.6881, 0.7158], ["O", 0.0222, 0.753, 0.7763], ["O", 0.5041, 0.0055, 0.6696], ["O", 0.1851, 0.3797, 0.6691], ["O", 0.4406, 0.5715, 0.7923], ["Hf", 0.2192, 0.5314, 0.6951], ["O", 0.6695, 0.633, 0.9093], ["O", 0.0196, 0.8396, 0.7149], ["O", 0.9072, 0.5683, 0.7307], ["O", 0.5515, 0.0729, 0.9074], ["O", 0.8552, 0.2919, 0.7221], ["O", 0.4045, 0.0791, 0.7955], ["O", 0.6528, 0.6006, 0.7651], ["O", 0.0777, 0.3137, 0.7933], ["O", 0.3415, 0.1597, 0.6661], ["O", 0.1453, 0.9488, 0.8366], ["Zr", 0.6712, 0.6715, 0.8078], ["Zr", 0.3295, 0.8795, 0.6934], ["Zr", 0.6821, 0.4622, 0.9303], ["O", 0.8052, 0.1417, 0.7781], ["O", 0.863, 0.1168, 0.8368], ["O", 0.2399, 0.7288, 0.7844], ["O", 0.1742, 0.8312, 0.9602], ["Zr", 0.0831, 0.6067, 0.7568], ["O", 0.8159, 0.8489, 0.7809], ["Zr", 0.9824, 0.8988, 0.7521], ["O", 0.0983, 0.2958, 0.9089], ["O", 0.3442, 0.3117, 0.7798], ["Hf", 0.0114, 0.196, 0.8709], ["O", 0.283, 0.1526, 0.9596], ["Hf", 0.1625, 0.974, 0.9327], ["O", 0.9573, 0.0801, 0.7342], ["O", 0.0331, 0.5295, 0.6704], ["O", 0.1447, 0.3392, 0.9618], ["O", 0.322, 0.821, 0.8366], ["O", 0.5655, 0.337, 0.895], ["O", 0.8274, 0.181, 0.8985], ["Hf", 0.6889, 0.1747, 0.697], ["O", 0.7031, 0.8697, 0.9589], ["O", 0.2513, 0.8832, 0.9055], ["O", 0.3556, 0.7244, 0.8918], ["Zr", 0.7497, 0.484, 0.7618], ["O", 0.6213, 0.4875, 0.7196], ["Hf", 0.5024, 0.6523, 0.8938], ["Zr", 0.6966, 0.9314, 0.7612], ["O", 0.2357, 0.1479, 0.9048], ["O", 0.3391, 0.7025, 0.6697], ["O", 0.452, 0.3731, 0.8344], ["O", 0.7084, 0.4985, 0.8077], ["Zr", 0.2102, 0.8973, 0.8], ["O", 0.5261, 0.9859, 0.9615], ["O", 0.9174, 0.4368, 0.7801], ["Hf", 0.214, 0.7009, 0.9328], ["Zr", 0.452, 0.4729, 0.7489], ["Hf", 0.6376, 0.6538, 0.6942], ["O", 0.1631, 0.8295, 0.6672], ["O", 0.3401, 0.673, 0.9574], ["Zr", 0.9887, 0.8237, 0.8621], ["O", 0.9859, 0.8299, 0.9085], ["O", 0.6808, 0.0106, 0.7199], ["O", 0.3258, 0.9613, 0.7317], ["Hf", 0.2781, 0.3177, 0.9364], ["O", 0.2706, 0.5563, 0.8305], ["O", 0.0329, 0.5264, 0.9583], ["O", 0.5187, 0.4918, 0.6654], ["O", 0.448, 0.1384, 0.8575], ["O", 0.8176, 0.6568, 0.6702], ["O", 0.6654, 0.3137, 0.6678], ["O", 0.9258, 0.9896, 0.8767], ["O", 0.9923, 0.9619, 0.9566], ["Hf", 0.8368, 0.9881, 0.6928], ["O", 0.8115, 0.3982, 0.9106], ["Hf", 0.2697, 0.3804, 0.8126], ["O", 0.496, 0.8188, 0.7644], ["O", 0.8151, 0.775, 0.8404], ["Hf", 0.1546, 0.593, 0.861], ["Hf", 0.3767, 0.2713, 0.8735], ["O", 0.6301, 0.8523, 0.8114], ["Zr", 0.5491, 0.2789, 0.8149], ["O", 0.5549, 0.6853, 0.8531], ["Hf", 0.3814, 0.1426, 0.7516], ["Hf", 0.4078, 0.942, 0.8735], ["Zr", 0.7278, 0.9203, 0.8544], ["Hf", 0.4135, 0.7386, 0.8051], ["O", 0.9828, 0.0051, 0.6673], ["O", 0.0321, 0.6703, 0.8541], ["O", 0.5994, 0.9975, 0.8588], ["Zr", 0.971, 0.3547, 0.9298], ["O", 0.6787, 0.8213, 0.6675], ["O", 0.5839, 0.2974, 0.7692], ["O", 0.1384, 0.4547, 0.7385], ["O", 0.6675, 0.8644, 0.903], ["O", 0.8317, 0.1835, 0.9582], ["O", 0.6523, 0.3368, 0.962], ["Hf", 0.9875, 0.6729, 0.6917], ["Hf", 0.6805, 0.2347, 0.8819], ["O", 0.1022, 0.5402, 0.9042], ["O", 0.1735, 0.0235, 0.7696], ["Hf", 0.8119, 0.8093, 0.9313], ["O", 0.1948, 0.2547, 0.8498], ["O", 0.0132, 0.3837, 0.8513], ["Zr", 0.4897, 0.31, 0.6884], ["O", 0.8023, 0.6537, 0.9576], ["O", 0.7561, 0.8175, 0.7231], ["O", 0.5376, 0.1938, 0.7176], ["O", 0.3817, 0.4383, 0.8977], ["O", 0.4293, 0.5798, 0.7146], ["Hf", 0.9716, 0.2582, 0.7495], ["O", 0.4637, 0.4513, 0.9564], ["Hf", 0.8908, 0.2869, 0.8139], ["O", 0.8096, 0.1317, 0.6676], ["O", 0.7162, 0.2774, 0.8356], ["O", 0.3611, 0.2842, 0.725], ["Hf", 0.6723, 0.0216, 0.9342]]}, "definitions": "The barrier for holes is the channel's valence edge less the insulator's, and that for electrons is the insulator's conduction edge less the channel's. By our own rule, the glass's valence edge passes over one filled level for every 20 anions, which in oxides usually puts it 0.2 to 0.7 eV under the highest, and with nitrogen can put it further. Its conduction edge passes over up to as many empty levels that are spread over fewer than ten atoms.", "run_times": ["r²SCAN and HSE06 on the channel's crystal (4 atoms): 11 s on 16 vCPUs (Intel Xeon).", "melt, quench and vibrations of the glass with PET-MAD, 6 runs (99 atoms): 1,323 to 3,395 s each on 4 vCPUs (AMD EPYC, Intel Xeon).", "r²SCAN relaxation of the glass in the DFT code, 6 runs (99 atoms): 97 to 280 s each on 16 vCPUs (AMD EPYC, Intel Xeon).", "levels of the glass in the DFT code, once with HSE06 and twice with dielectric-dependent PBE0, 6 runs (99 atoms): 339 to 911 s each on 16 vCPUs (AMD EPYC, Intel Xeon).", "melt and quench of the insulator on the channel with PET-MAD, 10 runs (282 atoms): 814 to 1,412 s each on 16 vCPUs (AMD EPYC, Intel Xeon).", "r²SCAN relaxation of the stack in the DFT code, 10 runs (372 atoms): 387 to 1,200 s each on 16 vCPUs (AMD EPYC, Intel Xeon)."]}